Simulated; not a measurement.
{"formula": "GaN", "space_group": "P6_3mc", "property": "a dopant's or impurity's charge states, levels and formation energy", "of": {"defect": "Pb on Ga's site"}, "series": ["Guests on Ga's site in GaN (P6_3mc)", "Pb on Ga's site in different crystals"], "results": {"r²SCAN": {"method": {"name": "r²SCAN supercell at one k-point, searched from several starting structures in PBEsol, corrected for its size, and set against HSE06's band edges, with the energies of the states that are stable or nearly so from a larger supercell of 140 atoms", "program": "VASP 6.6.1 for the supercells and the alignment of the band edges, and our DFT code for the host's permittivities, gap in HSE06 and competing phases, with our own scripts for the search, the relaxations and the size correction", "known_error": "As it's run here, 16 levels of single donors were 0.12 eV from measured ones on average, or 39% of their mean depth. It gave no value for 4 more, which may be the harder ones. The tests of the method as it's run here weren't blind: the calculation, and our rules for which values count, were refined after results on those cases had been seen, though nothing was fitted to them. With earlier builds and no larger supercell, a blind test missed our pass mark on 20 donors, whose depths were 0.15 eV from measured ones on average (75% of the mean depth). Formation energies were checked only for 8 interstitial 3d metals in Si, and were 0.43 eV (16%) from measured ones on average, and mostly too low.", "formation_energies": "They are VASP's, all lowered by 0.07 eV, which is our DFT code's difference from it on single points at a charge of +1, each with its own elements. That is because VASP's PAW files here are lighter."}, "values": {"host_band_gap_in_HSE06_eV": 3.21, "stable_charges": null, "transition_levels": [{"charges": "+1/0", "above_valence_band_eV": null, "below_conduction_band_eV": null}], "formation_energy_with_fermi_level_at_valence_band_top_eV": {"+1": 1.77, "0": null}, "formation_energy_with_fermi_level_in_mid_gap_eV": 3.38, "growth_for_these_energies": {"favours_the_defect": "most", "chemical_potentials_from_elements_at_0_K_eV": {"Pb": 0.0, "Ga": -0.27}, "in_equilibrium_with": ["N₂ gas at 1000 K and 1 bar", "elemental Pb"]}}, "bader_charges": {"method": "Bader's partition of r²SCAN's density in our DFT code, on VASP's structures and spins, in units of e. They are usually much smaller than formal charges.", "by_the_cell's_charge": {"+1": {"guest": 1.62, "atom_that_it_replaces": 1.67, "nearest_neighbours": [{"element": "N", "count": 4, "mean_charge": -1.54, "in_the_perfect_crystal": -1.67}]}, "−1": {"guest": 1.01, "atom_that_it_replaces": 1.67, "nearest_neighbours": [{"element": "N", "count": 4, "mean_charge": -1.65, "in_the_perfect_crystal": -1.67}]}}}, "second_code": {"method": "Our DFT code repeated the stable states in r²SCAN as single points on VASP's structures and spins, with its own PAW files and its own energies of the elements. It then searched each for a lower electronic state, with the spin free and the atoms held. The structures, the band edges, any change in a larger supercell and any hydrogen-like estimate are taken from the first calculation, so those aren't checked.", "formation_energy_from_the_elements_in_mid_gap": {"VASP_eV": 3.71, "dft_eV": 3.65, "difference_as_percent": -1.8}, "search_by_charge": {"+1": "It found no state more than 0.05 eV lower.", "−1": "It found no state more than 0.05 eV lower."}}}, "HSE06": {"method": {"name": "HSE06 supercell at one k-point, with the atoms relaxed from where r²SCAN left them after a search in PBEsol, and corrected for its size, with r²SCAN's changes of energy in a larger supercell of 140 atoms", "program": "Our DFT code, after the semilocal runs in VASP 6.6.1, with our own scripts for the search, the relaxations and the size correction", "known_error": "As it's run here, 19 levels of single donors were 0.10 eV from measured ones on average, or 32% of their mean depth. It gave no value for 1 more, which may be the harder ones. The tests of the method as it's run here weren't blind: the calculation, and our rules for which values count, were refined after results on those cases had been seen, though nothing was fitted to them. With an earlier build of VASP, no larger supercell and the atoms held, a blind test missed our pass mark on 20 donors, whose depths were 0.13 eV from measured ones on average (59% of the mean depth)."}, "values": {"host_band_gap_eV": 3.21, "stable_charges": null, "transition_levels": [{"charges": "+1/-1", "above_valence_band_eV": null, "below_conduction_band_eV": null}]}}, "DD-RSH-CAM": {"method": {"name": "DD-RSH-CAM supercell at one k-point, with the atoms relaxed from where r²SCAN left them after a search in PBEsol, and corrected for its size, with r²SCAN's changes of energy in a larger supercell of 140 atoms", "program": "Our DFT code, after the semilocal runs in VASP 6.6.1, with our own scripts for the search, the relaxations and the size correction", "known_error": "As it's run here, 20 levels of single donors were 0.15 eV from measured ones on average, or 50% of their mean depth, and mostly too deep. The tests of the method as it's run here weren't blind: the calculation, and our rules for which values count, were refined after results on those cases had been seen, though nothing was fitted to them. With an earlier build of VASP, no larger supercell and the atoms held, a blind test missed our pass mark on 17 donors, whose depths were 0.19 eV from measured ones on average (79% of the mean depth)."}, "values": {"host_band_gap_eV": 3.63, "stable_charges": null, "transition_levels": [{"charges": "+1/-1", "above_valence_band_eV": null, "below_conduction_band_eV": null}]}}}, "agreement": "No functional gave this defect settled charges or levels, so there are none to compare.", "formation_energy_from_the_elements_in_mid_gap": {"about": "The guest comes from its element at 0 K, and any atom that it replaces returns to its own, so no compound limits their chemical potentials. The Fermi level is in the middle of HSE06's gap, and each method has its own lowest charge there. The elements have r²SCAN's structures and magnetic orders in each method, but for weak moments and moves worth under 0.05 eV, and any change that r²SCAN found in a larger supercell is added in each. Unless it's noted otherwise, the r²SCAN and rev-vdW-DF2 values are VASP's, shifted by our DFT code's difference from it on single points in r²SCAN. The HSE06 value comes from the same code and supercells as its levels, with no dispersion forces. The rev-vdW-DF2 value comes from single points in VASP on r²SCAN's structures and spins, at each charge within 0.5 eV of the lowest in r²SCAN. HSE06's and rev-vdW-DF2's formation energies haven't been checked against measurements.", "r²SCAN": {"program": "VASP, shifted towards our DFT code", "charge": 1, "energy_eV": 3.65}, "HSE06": {"program": "our DFT code", "charge": 1, "energy_eV": 3.78, "by_charge_with_fermi_level_at_valence_band_top_eV": {"+1": 2.17}}, "rev-vdW-DF2": {"program": "VASP, shifted towards our DFT code", "charge": 1, "energy_eV": 3.67}, "agreement": {"on_the_sign": "they agree", "spread_eV": 0.13, "spread_as_percent_of_the_mean_size": 4}}, "explaining_quantities": {"about": "These are for the first supercell, and the charges that came out stable, except those whose energy is only an estimate. Each functional relaxes from the last one's structure, and stops once it's predicted to gain under 8 meV more (16 in r²SCAN, after its first step), so distances may be a few hundredths of an Å off its own minimum, or still the last one's. One k-point can split bonds that should be equal, by as much as 6% for a soft centre in a narrow gap, and so a splitting of that size doesn't show a real distortion. A guest's move off its site may be false too. Orbitals are Kohn–Sham ones at the supercell's one k-point, which misses the band edges, and count from that functional's own valence-band top with no correction for the cell's charge, so they aren't transition levels. The nearest atoms needn't all be bonded.", "host_band_edges_on_r²SCAN's_structure_with_the_mean_potentials_aligned": {"r²SCAN": {"valence_band_top_eV": 0.0, "conduction_band_bottom_eV": 2.33}, "HSE06": {"valence_band_top_eV": -0.56, "conduction_band_bottom_eV": 2.65}}, "host_static_permittivity_in_r²SCAN_principal_values": [9.6, 9.6, 10.6], "r²SCAN": {"moments_and_shares": "within VASP's atomic spheres", "nearest_atoms_of_the_replaced_atom_Å": {"N": [1.95, 1.95, 1.95, 1.95]}, "by_charge": {"+1": {"is_settled": false, "no_atom_moved_in_this_functional": true, "nearest_atoms_Å": {"N": [2.12, 2.13, 2.13, 2.14]}, "guest_off_its_site_Å": 0.01, "largest_move_of_a_host_atom_Å": 0.19, "the_cell's_moment_μB": 0, "highest_filled_orbital": {"eV": -0.21, "percent_on_the_guest": 0}, "lowest_empty_orbital": {"eV": 2.51, "percent_on_the_guest": 21}}, "-1": {"is_settled": false, "nearest_atoms_Å": {"N": [2.26, 2.27, 2.27, 2.62]}, "guest_off_its_site_Å": 0.17, "largest_move_of_a_host_atom_Å": 0.84, "the_cell's_moment_μB": 0, "highest_filled_orbital": {"eV": 1.68, "percent_on_the_guest": 22}, "lowest_empty_orbital": {"eV": 3.46, "percent_on_the_guest": 3}}}}, "HSE06": {"moments_and_shares": "Hirshfeld's and Voronoi's, in our DFT code", "nearest_atoms_of_the_replaced_atom_Å": {"N": [1.95, 1.95, 1.95, 1.95]}, "by_charge": {"+1": {"is_settled": false, "nearest_atoms_Å": {"N": [2.1, 2.1, 2.1, 2.12]}, "guest_off_its_site_Å": 0.01, "largest_move_of_a_host_atom_Å": 0.16, "the_cell's_moment_μB": 0, "highest_filled_orbital": {"eV": -0.25, "percent_on_the_guest": 0}, "lowest_empty_orbital": {"eV": 3.54, "percent_on_the_guest": 19}}, "-1": {"is_settled": false, "nearest_atoms_Å": {"N": [2.25, 2.26, 2.26, 2.6]}, "guest_off_its_site_Å": 0.18, "largest_move_of_a_host_atom_Å": 0.83, "the_cell's_moment_μB": 0, "highest_filled_orbital": {"eV": 1.88, "percent_on_the_guest": 21}, "lowest_empty_orbital": {"eV": 4.34, "percent_on_the_guest": 2}}}}, "DD-RSH-CAM": {"moments_and_shares": "Hirshfeld's and Voronoi's, in our DFT code", "nearest_atoms_of_the_replaced_atom_Å": {"N": [1.95, 1.95, 1.95, 1.95]}, "by_charge": {"+1": {"is_settled": false, "nearest_atoms_Å": {"N": [2.11, 2.11, 2.11, 2.12]}, "guest_off_its_site_Å": 0.01, "largest_move_of_a_host_atom_Å": 0.18, "the_cell's_moment_μB": 0, "highest_filled_orbital": {"eV": -0.27, "percent_on_the_guest": 0}, "lowest_empty_orbital": {"eV": 4.14, "percent_on_the_guest": 17}}, "-1": {"is_settled": false, "nearest_atoms_Å": {"N": [2.24, 2.25, 2.25, 2.62]}, "guest_off_its_site_Å": 0.17, "largest_move_of_a_host_atom_Å": 0.83, "the_cell's_moment_μB": 0, "highest_filled_orbital": {"eV": 2.05, "percent_on_the_guest": 22}, "lowest_empty_orbital": {"eV": 4.88, "percent_on_the_guest": 3}}}}}, "structure": {"host": {"relaxed_in": "r²SCAN", "relaxed_by": "our DFT code", "cell": {"a": 3.184, "c": 5.184}, "sites": [["Ga", "2b", "1/3", "2/3", 0], ["N", "2b", "1/3", "2/3", 0.3768]], "starting_structure": "a calculated one from the Materials Project"}, "defect_in_r²SCAN": {"supercell_vectors_Å": [[9.552, 0.0, 0.0], [4.776, 8.272, 0.0], [0.0, 0.0, 10.369]], "the_16_nearest_atoms_from_the_guest_by_charge_Å": {"+1, not settled": [["N", -1.73, -1.01, -0.71], ["N", 1.72, -1.02, -0.71], ["N", -0.02, 2.0, -0.71], ["N", -0.01, -0.01, 2.14], ["N", -0.01, -0.01, -3.2], ["Ga", 3.22, 0.0, 0.01], ["Ga", 1.61, 2.79, 0.01], ["Ga", -1.64, 2.79, 0.01], ["Ga", 1.6, -2.82, 0.01], ["Ga", -3.24, 0.0, 0.01], ["Ga", -1.62, -2.81, 0.01], ["Ga", -0.02, 1.87, 2.65], ["Ga", 1.62, -0.96, 2.65], ["Ga", -0.02, 1.86, -2.67], ["Ga", 1.61, -0.95, -2.67], ["Ga", -1.65, -0.96, 2.65]], "-1, not settled": [["N", -1.78, -1.02, -0.95], ["N", 1.77, -1.03, -0.96], ["N", -0.01, 2.06, -0.96], ["N", -0.02, -0.01, 2.62], ["Ga", 1.62, -0.95, 2.55], ["Ga", -0.02, 1.89, 2.55], ["Ga", -1.66, -0.95, 2.54], ["Ga", 3.19, -0.02, -0.19], ["Ga", 1.6, -2.76, -0.18], ["Ga", 1.57, 2.78, -0.19], ["Ga", -1.6, 2.77, -0.18], ["Ga", -1.63, -2.76, -0.19], ["Ga", -3.21, -0.02, -0.19], ["Ga", 1.58, -0.93, -2.86], ["Ga", -0.02, 1.84, -2.85], ["Ga", -1.62, -0.93, -2.85]]}}}, "notes": {"on all the methods": ["Charges from +1 to −1 were calculated, in a supercell of 72 atoms whose images lie 9.6 Å apart. There, at one mean-value k-point, away from Γ, VASP relaxed 26 defect structures with PBEsol, and then, with r²SCAN, the best at each charge that the defect held. A relaxation stops, often at its first step in the second functional, once it is predicted to gain under 4 meV more in the first or 8 meV in the second (16 after its first step), and that gain is counted. One that runs out of steps may have up to 50 meV left. The size correction (after Kumagai and Oba) uses a static permittivity of 9.6 to 10.6 by axis. Of the structures in PBEsol, 12 began from random distortions, at charges of +1, 0 and −1. Where PBEsol left other forms near the best there, the lowest few were relaxed in r²SCAN too. Last, three in PBEsol began from the best structure of a nearby charge. That stage found no clearly lower state that is counted.", "Spin–orbit coupling is left out, and could move a level in the 6p shell of Pb by half an eV or more, though hardly one in its 6s shell.", "Only the nearest neighbours are listed, so longer bonds may be left out.", "Every value leaves out spin–orbit coupling, which in r²SCAN hardly changes the host's gap.", "The host was relaxed with its symmetry kept. On a coarser k-mesh that both codes took, VASP's gap with the supercell's PAW files differs from our DFT code's in HSE06 by −0.009 eV (−0.3%), and in DD-RSH-CAM by −0.003 eV (−0.1%).", "DD-RSH-CAM's share of exact exchange comes from the electronic permittivity in r²SCAN, and wasn't made self-consistent. Fitted to the screening in the random-phase approximation on r²SCAN's bands, its inverse range is 1.44 Å⁻¹.", "The search can still miss a lower structure. In 91 settled defects of a random sample, twelve further random starting structures at each charge that they held lowered the least energy at some Fermi level by over 0.1 eV in 11, in r²SCAN's first supercell. The median of those falls was 0.4 eV (17% of the gap), and the largest 1.9 eV. Counting unstable charges too, 27 of 424 states fell by over 0.1 eV. This record's values include no such further random structures.", "To scale any error here, 0.1 eV is 3.1% of this crystal's gap in HSE06. The tests and other runs of ours that the methods' notes cite mostly used earlier builds of the programs."], "on r²SCAN": ["Aligned by the mean electrostatic potential, HSE06's valence-band top lies 0.56 eV below r²SCAN's, and its conduction-band bottom 0.32 eV above r²SCAN's, whose gap is 2.33 eV with the supercell's settings. Unless it is said below, a deep level stays put while those edges move, so its depth changes by that edge's shift.", "With r²SCAN, VASP also relaxed the states that are stable or nearly so in a larger supercell, of 140 atoms whose images lie 12.2 Å apart, and corrected them likewise. That changed their energies by −0.08 eV at +1 and −0.13 eV at −1. The results include those changes, while the structures are the first cell's. Any other charge takes the change of the nearest one that was repeated. Counting from the valence-band top, the first cell alone gave (+1/−1) unsettled at 2.87 eV.", "The level (+1/0) isn't settled: at a charge of 0, the search for a trapped electron found, as its lowest, one that has at most a quarter of its orbital on any one atom, and whose depth this method can't give. Such a carrier can still be a small polaron that one atom shares with its neighbours. By r²SCAN or r²SCAN+rVV10, with the self-interaction taken out, most that we examined had over two thirds of their orbital on seven atoms. Whatever that state's energy, the charges +1 and −1 cross 2.84 eV above the valence-band top and 0.37 eV below the conduction-band bottom, so the donor level is at least that deep.", "At a charge of +1, it has 4 N at 2.13 Å, where Ga had 4 N at 1.95 Å. At a charge of −1, it has 4 N at 2.26 to 2.62 Å, where Ga had 4 N at 1.95 Å, and one N atom has moved 0.8 Å away from the defect's site.", "These further numbers aren't settled. A state at a charge of 0 isn't counted, since a carrier might trap itself more deeply. If it is counted, then by r²SCAN's own states, at +1, 0 and −1, (+1/0) lies 0.57 eV below the conduction-band bottom, and (0/−1) lies 0.18 eV below the conduction-band bottom. At a charge of 0 the search for a trapped electron found one that is bound by 0.75 eV, but only 24% of it lies on its leading atom. The distortion that traps the electron costs 0.64 eV, so that its light would peak at 1.83 eV.", "Whether a charge more negative than 0 is stable isn't known, since that turns on an energy that this method can't give.", "These numbers aren't settled, and are only for information. The charges that came out stable are +1 and −1. With the Fermi level at the valence-band top, the formation energy came out at 4.96 eV or less at a charge of 0 and 7.46 eV at −1. A bound isn't a run's energy, but that of the next charge with a weakly bound carrier added. Counted from the valence-band top, the runs put the level (+1/−1) at 2.84 eV.", "N₂ is taken as no richer than at 1000 K and 1 bar, and all else is at 0 K.", "HSE06 often makes so wide a gap too narrow, by a few tenths of an eV or, in the widest, by over 2 eV, so levels may lie further from one edge or both than is given, and one just inside the true gap may be missed. The edges' error also passes into the formation energies of charged states, and of those with a shallow or localised carrier.", "The chemical potentials rest on energies at 0 K in r²SCAN, by our DFT code, of the elements, the host and any competing phases, each relaxed within its symmetry and searched for lower magnetic states in small cells. Those phases were picked from lists of known and predicted crystals by earlier calculations and learned potentials' estimates, so one may have been missed. Unmeasured cells that seem to be only the host with a little of the guest weren't counted."], "on HSE06": ["Our DFT code then relaxed the perfect cell and three of the defect's structures in HSE06, on the same lattice. The perfect cell's atoms hardly moved. The valence-band top and the gap of 3.21 eV are HSE06's by our DFT code for the crystal's own cell, whose atoms were relaxed likewise, but on a k-mesh and with its symmetry kept. That hardly changed the gap.", "At each structure's end our DFT code searched for a lower electronic state, with the net spin free. The atoms were held in that search, so it can miss a state that is lower only once they have moved. For the states that count it found none more than 0.03 eV lower.", "With r²SCAN, VASP also relaxed the states that are stable or nearly so in a larger supercell, of 140 atoms whose images lie 12.2 Å apart, and corrected them likewise. That changed their energies by −0.08 eV at +1 and −0.13 eV at −1. HSE06 wasn't run in that cell, and its energies at those charges are given the same changes. Any other charge takes the change of the nearest one that was repeated.", "As the Fermi level rises through the gap, the defect's charge seems to go from +1 to −1. (+1/−1) isn't settled: at a charge of 0, the search for a trapped electron found, as its lowest, one that has at most a quarter of its orbital on any one atom, and whose depth this method can't give. Such a carrier can still be a small polaron that one atom shares with its neighbours. By r²SCAN or r²SCAN+rVV10, with the self-interaction taken out, most that we examined had over two thirds of their orbital on seven atoms. Whatever that state's energy, the charges +1 and −1 cross 2.91 eV above the valence-band top and 0.31 eV below the conduction-band bottom, so the donor level is at least that deep. The charge of −1 may not be stable at all, since the state at a charge of 0 may lie lower.", "Counting from the valence-band top, the study from r²SCAN's energies, in the same gap, has (+1/−1) unsettled at 2.84 eV. Not all of that study's levels are settled.", "At a charge of +1, it has 4 N at 2.10 Å, where Ga had 4 N at 1.95 Å. At a charge of −1, it has 4 N at 2.25 to 2.60 Å, where Ga had 4 N at 1.95 Å, and one N atom has moved 0.8 Å away from the defect's site.", "The defect's own relaxation in HSE06 gained 0.02 eV at +1 and 0.01 eV at −1.", "These further numbers aren't settled. A state at a charge of 0 isn't counted, since a carrier is held only weakly or loosely, and a distortion that wasn't calculated might trap it. If it is counted, then by HSE06's own states, at +1, 0 and −1, (+1/0) lies 0.45 eV below the conduction-band bottom, and (0/−1) lies 0.16 eV below the conduction-band bottom.", "HSE06 often makes so wide a gap too narrow, by a few tenths of an eV or, in the widest, by over 2 eV, so levels may lie further from one edge or both than is given, and one just inside the true gap may be missed."], "on DD-RSH-CAM": ["Our DFT code then relaxed the perfect cell and three of the defect's structures in DD-RSH-CAM, on the same lattice. The perfect cell's atoms hardly moved. The valence-band top and the gap of 3.63 eV are DD-RSH-CAM's by our DFT code for the crystal's own cell, whose atoms were relaxed likewise, but on a k-mesh and with its symmetry kept. That hardly changed the gap. DD-RSH-CAM's share of exact exchange falls from 100% at short range to 18% at long range, which is the inverse of the crystal's electronic permittivity, and is half way between at 0.3 Å.", "At each structure's end our DFT code searched for a lower electronic state, with the net spin free. The atoms were held in that search, so it can miss a state that is lower only once they have moved. For the states that count it found none more than 0.03 eV lower.", "With r²SCAN, VASP also relaxed the states that are stable or nearly so in a larger supercell, of 140 atoms whose images lie 12.2 Å apart, and corrected them likewise. That changed their energies by −0.08 eV at +1 and −0.13 eV at −1. DD-RSH-CAM wasn't run in that cell, and its energies at those charges are given the same changes. Any other charge takes the change of the nearest one that was repeated.", "As the Fermi level rises through the gap, the defect's charge seems to go from +1 to −1. (+1/−1) isn't settled: at a charge of 0, the search for a trapped electron found, as its lowest, one that has at most a quarter of its orbital on any one atom, and whose depth this method can't give. Such a carrier can still be a small polaron that one atom shares with its neighbours. By r²SCAN or r²SCAN+rVV10, with the self-interaction taken out, most that we examined had over two thirds of their orbital on seven atoms. Whatever that state's energy, the charges +1 and −1 cross 3.35 eV above the valence-band top and 0.29 eV below the conduction-band bottom, so the donor level is at least that deep. The charge of −1 may not be stable at all, since the state at a charge of 0 may lie lower.", "Counting from the valence-band top, the study from r²SCAN's energies, in HSE06's gap of 3.2 eV, has (+1/−1) unsettled at 2.84 eV. Not all of that study's levels are settled.", "At a charge of +1, it has 4 N at 2.11 Å, where Ga had 4 N at 1.95 Å. At a charge of −1, it has 4 N at 2.24 to 2.62 Å, where Ga had 4 N at 1.95 Å, and one N atom has moved 0.8 Å away from the defect's site.", "The defect's own relaxation in DD-RSH-CAM gained 0.02 eV at +1 and 0.01 eV at −1.", "These further numbers aren't settled. A state at a charge of 0 isn't counted, since a carrier is held only weakly or loosely, and a distortion that wasn't calculated might trap it. If it is counted, then by DD-RSH-CAM's own states, at +1, 0 and −1, (+1/0) lies 0.45 eV below the conduction-band bottom, and (0/−1) lies 0.13 eV below the conduction-band bottom."]}, "run_times": ["HSE06 single point, with a search for lower states, in our DFT code (72 atoms): 183 s on 8 vCPUs (AMD EPYC).", "HSE06 relaxation, with a search for lower states, in our DFT code (72 atoms): 93 s on 8 vCPUs (AMD EPYC).", "HSE06 band edges of the host in our DFT code (4 atoms): 6 s on 16 vCPUs (AMD EPYC).", "HSE06 relaxation of the host's own cell in our DFT code (4 atoms): 14 s on 8 vCPUs (Intel Xeon).", "HSE06 band edges of the host in our DFT code (4 atoms): 13 s on 8 vCPUs (AMD EPYC).", "HSE06 relaxation, with a search for lower states, in our DFT code, 3 runs (72 atoms): 14 to 26 s each on one H200.", "DD-RSH-CAM single point, with a search for lower states, in our DFT code (72 atoms): 326 s on 8 vCPUs (AMD EPYC).", "DD-RSH-CAM relaxation, with a search for lower states, in our DFT code (72 atoms): 157 s on 8 vCPUs (AMD EPYC).", "DD-RSH-CAM band edges of the host in our DFT code (4 atoms): 7 s on 16 vCPUs (AMD EPYC).", "DD-RSH-CAM relaxation of the host's own cell in our DFT code (4 atoms): 15 s on 8 vCPUs (AMD EPYC).", "DD-RSH-CAM band edges of the host in our DFT code (4 atoms): 21 s on 8 vCPUs (Intel Xeon).", "DD-RSH-CAM relaxation, with a search for lower states, in our DFT code, 3 runs (72 atoms): 25 to 35 s each on one H200.", "HSE06 single point of a reference in our DFT code, 2 runs (1 to 4 atoms): 34 to 38 s each on 8 vCPUs (AMD EPYC).", "r²SCAN single point, with a search for lower states, in our DFT code, 3 runs (72 atoms): 35 to 39 s each on 8 vCPUs (AMD EPYC).", "r²SCAN single point of a reference in our DFT code, 2 runs (1 to 4 atoms): 3 to 4 s each on 8 vCPUs (AMD EPYC)."]}